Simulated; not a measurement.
{"formula": "Bi5Al3Cl12", "space_group": "R-3c", "property": "lattice thermal conductivity", "of": {"temperature_K": 300}, "method": {"name": "the phonons' Boltzmann equation with three-phonon, four-phonon and isotope scattering, and wave-like tunnelling between branches, on forces from r²SCAN+rVV10", "program": "The DFT code, phono3py 4.13 and FourPhonon 1.3, with our own scripts for the force constants", "known_error": "In our tests near 300 K, some in PBEsol, crystals that were too anharmonic for this method or had imaginary modes came out at 0.3 to 4 times the measured value."}, "notes": ["An element's sites are numbered in the order in which the structure lists them.", "Wavevectors q are in the reciprocal axes of the conventional cell.", "The vibrations are calculated without spin–orbit coupling, which can shift them with such heavy atoms.", "The remaining notes are on the crystal's structure and ground state.", "Without spin–orbit coupling, the gap in r²SCAN+rVV10 of a compound of Pb, Bi or Po can be far wider than the real one, as it is in PbTe and Bi₂Te₃.", "With spin–orbit coupling a gap in r²SCAN+rVV10 is usually too narrow, so it needn't be nearer the real one than the gap without."], "caution": "Some of these results are doubtful; see the notes after them.", "structure": {"cell": {"a": 11.74, "c": 29.871}, "sites": [["Bi", "12c", 0, 0, 0.1711], ["Bi", "18e", 0.1606, 0, 0.25], ["Al", "18e", 0.5258, 0, 0.25], ["Cl", "36f", 0.0037, 0.4235, 0.1912], ["Cl", "36f", 0.0527, 0.216, 0.4103]], "relaxed_in": "r²SCAN+rVV10", "starting_structure": "a measured one from the Crystallography Open Database"}, "values": {"conductivity_W_per_m_K": null}, "ground_state": {"method": "r²SCAN+rVV10", "program": "dft", "energy_above_hull_meV_per_atom": 16, "magnetic_order": "none"}, "notes_on_the_results": {"notes": ["The conductivity isn't settled, since at 300 K the calculated widths of its phonons are on average 10.8% of their frequencies, and we trust this perturbation theory only up to 8%. Without four-phonon scattering, whose calculated rates are unsure once they are so high, the mean width would be 6.3%. The fitted force constants give no imaginary phonon.", "The solution itself came to 0.20 W/(m K), as a mean over directions. That and the figures below may be far off, and count as no values. In our tests, crystals that were too anharmonic mostly came out at 0.4 to 0.9 times their measured conductivities, but CuI at 4 times. The force constants were fitted to the forces in 36 randomly displaced supercells, with Born charges found by perturbation theory with r²SCAN.", "By direction, the solution came to 0.19 W/(m K) in the plane of a and b, and 0.22 along c.", "The heat capacity is 1.28 MJ/(m³ K). In displacements as large as classical thermal motion's, the cubic forces are 19% of the harmonic ones. The strongest bonds set that figure, which says little of a loosely held atom. Over all the modes, most of which carry little heat, the phonons' widths are on average 10.8% of their frequencies, and would be 6.3% without four-phonon scattering. Four-phonon collisions make 36% of the scattering of those that carry the heat.", "Half of the heat is carried by phonons below 23 cm⁻¹, and nine tenths below 136, in a spectrum that reaches 517 and whose widest gap runs from 192 to 345. Half is carried by free paths of over 1.2 nm, in modes that hold 1.7% of the heat capacity. Half is carried by phonons that are faster than 0.69 km/s, and half by those that live longer than 2.0 ps. These medians follow whichever modes still carry the heat, so more scattering can raise them.", "By frequency, in steps of 20 cm⁻¹ from zero, the shares of the heat are 45, 21, 8, 8, 6, 2, 2, 3 and 1%, with 5% above 180. By branch, counted from the lowest at each wavevector, the first 6 carry 12, 16, 6, 2, 6 and 4%, and the other 114 together 54%.", "These are the 8 modes with the largest shares of the heat on this mesh of 225 wavevectors, each with its number of equivalent wavevectors, its frequency, speed and lifetime, and their joint share: branch 2 at q = (1/5, 0, 0), ×6, 9 cm⁻¹, 1.3 km/s, 9.3 ps, 6.5%; branch 3 at q = (0, 0, 1/3), ×2, 10 cm⁻¹, 2.5 km/s, 10 ps, 4.8%; branch 1 at q = (0, 1/5, 1/3), ×6, 9 cm⁻¹, 1.4 km/s, 7.2 ps, 4.6%; branch 2 at q = (1/5, 0, 1/3), ×6, 9 cm⁻¹, 1.4 km/s, 4.8 ps, 3.1%; branch 2 at q = (0, 1/5, 1/3), ×6, 10 cm⁻¹, 1.2 km/s, 5.3 ps, 2.7%; branch 5 at q = (0, 0, 2/3), ×2, 18 cm⁻¹, 2.1 km/s, 8.2 ps, 2.7%; branch 11 at q = (1/5, 1/5, 1/3), ×12, 29 cm⁻¹, 1.3 km/s, 2.0 ps, 1.8%; branch 7 at q = (0, 1/5, 1/3), ×6, 21 cm⁻¹, 1.9 km/s, 1.0 ps, 1.3%. The modes nearest Γ also stand for the longer waves that the mesh misses, so their shares, and those of the lowest frequencies, depend on the mesh. The four-phonon rates are sampled at random, so the lifetime and share of a mode that is scattered mostly that way can be far off.", "It would be 18% higher without four-phonon scattering, the same with one isotope of each element, and the same by relaxation times, which treat every collision as resisting the flow. Tunnelling between modes gives 77% of it, or 0.15 W/(m K), which is left out of the shares of the heat above. Our own correction for the longest sound waves, which phono3py's mesh samples poorly, gives 2% of the conductivity. In grains of 100 nm, whose walls scatter every phonon, it is 0.20 W/(m K), or 100% as much. That includes 0.15 W/(m K) of tunnelling, which was calculated again with the walls' scattering added to the modes' widths. Of the heat in those grains, tunnelling aside, half is carried below 24 cm⁻¹ and nine tenths below 137, and the lowest three branches carry 31%. With tunnelling, the conductivity within such a grain is 0.19 W/(m K) along a, 0.19 along b and 0.21 along c. Tunnelling isn't calculated again for the mean values without four-phonon scattering and with one isotope of each element, but is held at 0.15 W/(m K).", "By the fitted force constants, the lowest optical mode at Γ is 15 cm⁻¹, with 93% of its kinetic energy on Bi (65% on Bi1 and 29% on Bi2); and the lowest mode of the waves that double the cell, at q = (0, 1/2, 1), is 13 cm⁻¹, with 94% of its kinetic energy on Bi (65% on Bi1 and 29% on Bi2). Under 40 cm⁻¹ the fit can be off by tens of cm⁻¹, and can hide a weak instability. A mode can be low because its atoms are heavy, so these shares needn't show which atom is held most loosely.", "At 300 K its phonons are strongly damped. Heat then also shifts their frequencies, which is left out, and can change the value by a third or more.", "A separate calculation of its harmonic spectrum, by frozen waves, found no imaginary mode at its own wavevectors.", "The remaining notes are on the crystal's structure and ground state.", "The ground state's band edges weren't searched for again with spin–orbit coupling, so its gap with that may be too wide."]}, "run_times": {"this_property": ["Drawing of randomly displaced supercells: 2 s on 4 vCPUs (Intel Xeon).", "r²SCAN+rVV10 single point, 40 runs: from 12 s (120 atoms, 1 k-point) to 66 s (200 atoms, 1 k-point) on 16 vCPUs, summing to 19 min.", "r²SCAN DFPT permittivity and Born charges with their ground state (40 atoms, 16 k-points, further k-points of its own for the field's response): 31 s on 16 vCPUs (Intel Xeon).", "phono3py and FourPhonon, phonon Boltzmann transport with three-phonon scattering and randomly sampled four-phonon processes, after a fit of force constants to given forces (40 atoms, 225 three-phonon q-points): 9.3 min on 16 vCPUs (AMD EPYC).", "Together these used 7.7 vCPU-hours."]}}